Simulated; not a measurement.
{"formula": "CaMgSiO4", "space_group": "Pnma", "property": "lattice thermal conductivity", "of": {"temperature_K": 600}, "method": {"name": "the phonons' Boltzmann equation with three-phonon, four-phonon and isotope scattering, and wave-like tunnelling between branches, on forces from r²SCAN", "program": "The DFT code, phono3py 4.13 and FourPhonon 1.3, with our own scripts for the force constants", "known_error": "In our test of r²SCAN near 300 K on 44 crystals that are bonded in three dimensions, it lay typically 13% above single crystals' measured values and 50% above polycrystals', and one in ten was off by a factor of 2."}, "notes": ["The conductivity is a mean over directions, for the perfect lattice as it is at 0 K, whether or not that survives to this temperature.", "The force constants were fitted to the forces in 50 randomly displaced supercells, with Born charges found by perturbation theory with r²SCAN.", "The strongest bonds set the cubic forces' share, which says little of a loosely held atom.", "The carriers' medians are weighted by the heat that each mode carries, and that of the free path needn't be the product of the other two. These medians follow whichever modes still carry the heat, so more scattering can raise them.", "Branches are counted from the lowest at each wavevector.", "The phonons' mesh has 189 wavevectors, and a listed mode's share of the heat is that of all its equivalent wavevectors together. The modes nearest Γ also stand for the longer waves that the mesh misses, so their shares, and those of the lowest frequencies, depend on the mesh.", "Tunnelling between branches is in the conductivity, and is left out of the shares of the heat and of the medians.", "The grains' walls are taken to scatter every phonon. The values by axis within one grain have the bulk crystal's tunnelling.", "An element's sites are numbered in the order in which the structure lists them.", "Wavevectors q are in the reciprocal axes of the conventional cell.", "The remaining notes are on the crystal's structure and ground state.", "The gap in r²SCAN is typically 20 to 30% too narrow, by our tests."], "caution": "The crystal's structure or ground state is in some doubt; see the notes after the results.", "structure": {"cell": {"a": 11.091, "b": 6.366, "c": 4.815}, "sites": [["Ca", "4c", 0.2236, 0.25, 0.4777], ["Mg", "4a", 0, 0, 0], ["Si", "4c", 0.4194, 0.25, 0.911], ["O", "4c", 0.0518, 0.25, 0.7476], ["O", "4c", 0.4232, 0.25, 0.2469], ["O", "8d", 0.1469, 0.5448, 0.2723]], "relaxed_in": "r²SCAN", "starting_structure": "a measured one from the Crystallography Open Database"}, "values": {"conductivity_W_per_m_K": 3.6, "conductivity_by_axis_W_per_m_K": {"a": 2.7, "b": 4.0, "c": 4.1}, "isotopically_pure_conductivity_W_per_m_K": 3.6, "conductivity_in_100_nm_grains_W_per_m_K": 3.1, "conductivity_by_axis_within_one_100_nm_grain_W_per_m_K": {"a": 2.3, "b": 3.4, "c": 3.5}, "frequency_below_which_heat_is_carried_in_100_nm_grains_cm-1": {"50%": 103, "90%": 335}, "percent_of_heat_by_the_lowest_three_branches_in_100_nm_grains": 55, "lattice_thermal_diffusivity_mm2_per_s": 1.2, "isochoric_heat_capacity_MJ_per_m3_K": 3.05, "heat_carriers": {"median_free_path_nm": 11, "median_speed_km_per_s": 4.0, "median_lifetime_ps": 2.6, "percent_of_heat_capacity_that_carries_half_the_heat": 0.96}, "frequency_below_which_heat_is_carried_cm-1": {"50%": 90, "90%": 276}, "percent_of_heat_by_frequency_cm-1": {"0 to 100": 55, "100 to 200": 29, "200 to 300": 6, "300 to 400": 2, "400 to 500": 1, "500 to 600": 1, "600 to 700": 0, "700 to 800": 0, "800 to 900": 1, "over 900": 5}, "percent_of_heat_by_branch": {"1": 21, "2": 26, "3": 15, "4": 7, "5": 6, "6": 2, "7 to 84": 24}, "modes_that_carry_the_most_heat": [{"branch": 2, "at": "q = (0, 1/7, 1/9)", "equivalent_wavevectors": 4, "frequency_cm-1": 49, "speed_km_per_s": 4.5, "lifetime_ps": 21, "percent_of_heat": 5.3}, {"branch": 2, "at": "q = (1/3, 1/7, 1/9)", "equivalent_wavevectors": 8, "frequency_cm-1": 66, "speed_km_per_s": 4.2, "lifetime_ps": 7.5, "percent_of_heat": 3.4}, {"branch": 3, "at": "q = (0, 0, 1/9)", "equivalent_wavevectors": 2, "frequency_cm-1": 66, "speed_km_per_s": 8.4, "lifetime_ps": 5.8, "percent_of_heat": 2.9}, {"branch": 3, "at": "q = (0, 1/7, 0)", "equivalent_wavevectors": 2, "frequency_cm-1": 58, "speed_km_per_s": 7.6, "lifetime_ps": 7.2, "percent_of_heat": 2.8}, {"branch": 2, "at": "q = (1/3, 0, 1/9)", "equivalent_wavevectors": 4, "frequency_cm-1": 56, "speed_km_per_s": 4.3, "lifetime_ps": 9.9, "percent_of_heat": 2.8}, {"branch": 1, "at": "q = (0, 1/7, 0)", "equivalent_wavevectors": 2, "frequency_cm-1": 31, "speed_km_per_s": 4.2, "lifetime_ps": 23, "percent_of_heat": 2.7}, {"branch": 3, "at": "q = (1/3, 0, 0)", "equivalent_wavevectors": 2, "frequency_cm-1": 69, "speed_km_per_s": 6.0, "lifetime_ps": 6.1, "percent_of_heat": 2.3}, {"branch": 4, "at": "q = (1/3, 1/7, 0)", "equivalent_wavevectors": 4, "frequency_cm-1": 91, "speed_km_per_s": 6.3, "lifetime_ps": 3.7, "percent_of_heat": 2.3}], "heat_capacity_weighted_anharmonic_linewidth_percent_of_frequency": 3.5, "cubic_forces_at_classical_thermal_displacements_percent_of_harmonic": 20, "four_phonon_percent_of_heat_carrying_phonons_scattering": 10, "tunnelling_percent_of_conductivity": 18}, "ground_state": {"method": "r²SCAN", "program": "dft", "energy_above_hull_meV_per_atom": 0, "magnetic_order": "none"}, "notes_on_the_results": {"notes": ["The conductivity would be 11% higher without four-phonon scattering, and unchanged in the relaxation-time approximation.", "Our own correction for the longest sound waves, which phono3py's mesh samples poorly, gives 12% of the conductivity.", "Tunnelling isn't calculated again for the mean values without four-phonon scattering, with one isotope of each element and in grains, but is held at 0.64 W/(m K).", "By the fitted force constants, the lowest optical mode at Γ is 95 cm⁻¹, moving the atoms mostly along b, with 46% of its kinetic energy on O (16% on O1 and 16% on O3), 24% on Mg and 22% on Si; and the lowest mode of the waves that double the cell, at q = (1/2, 0, 0), is 59 cm⁻¹, moving the atoms mostly along b, with 42% of its kinetic energy on O (20% on O3 and 12% on O1), 22% on Ca, 19% on Si and 17% on Mg.", "A separate calculation of its harmonic spectrum, by frozen waves, found no imaginary mode at its own wavevectors.", "The remaining notes are on the crystal's structure and ground state.", "Learned potentials relaxed some other structures of this formula and put them higher, and DFT didn't calculate them, so one may still be lower."]}, "run_times": {"this_property": ["Drawing of randomly displaced supercells: 2 s on 4 vCPUs (AMD EPYC).", "r²SCAN single point, 54 runs: from 8 s (84 atoms, 3 k-points) to 25 s (140 atoms, 6 k-points) on 16 vCPUs (AMD EPYC), summing to 13 min.", "r²SCAN DFPT permittivity and Born charges with their ground state (28 atoms, 24 k-points, further k-points of its own for the field's response): 54 s on 4 vCPUs (Intel Xeon 6975P-C).", "phono3py and FourPhonon, phonon Boltzmann transport with three-phonon scattering and randomly sampled four-phonon processes, after a fit of force constants to given forces (28 atoms, 189 three-phonon q-points): 8.8 min on 16 vCPUs (AMD EPYC).", "Together these used 5.9 vCPU-hours."]}}